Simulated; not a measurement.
{"title": "GeH₃* → GeH₂* + H*, at the two atoms of one dimer (Ge–GeH₃ and Ge–H) on Si(001)-2×1, with its top layer of Ge", "sort": "decomposition of an adsorbed fragment", "process": "epitaxy on Si from the vapour, or its doping, pretreatment or contamination", "equation": "GeH₃* → GeH₂* + H*", "surface": "Si(001)-2×1, with its top layer of Ge: rows of dimers, eight to a cell. It is clean but for the reacting site. The site is the two atoms of one dimer (Ge and Ge), of which the first bears GeH₃ and the second H. In the equation, * marks a group on the surface.", "series": [{"series": "decomposition of an adsorbed fragment, as the reaction changes (crystal: Si; face: (001)-2×1; cover of the other sites: none; site: the two atoms of one dimer; other atom's group: H; top layers: with its top layer of Ge)", "what_changes": "the reaction", "here": "GeH₃* → GeH₂* + H*, at the two atoms of one dimer (Ge–GeH₃ and Ge–H)"}, {"series": "decomposition of an adsorbed fragment, as the top layers change (reaction: GeH₃* → GeH₂* + H*; crystal: Si; face: (001)-2×1; cover of the other sites: none; site: the two atoms of one dimer; other atom's group: H)", "what_changes": "the top layers", "here": "with its top layer of Ge, at the two atoms of one dimer (Ge–GeH₃ and Ge–H)"}], "method": {"slab": "The slab has 7 atomic layers, and was built at the bulk's r²SCAN+rVV10 lattice constants. Its lowest two layers are held, as is the underside's ending of H. The top's reconstruction and cover were chosen, and weren't tested against others. For this record DFT relaxed all but the 64 held atoms of the slab's 149 (Ge₁₇Si₉₆H₃₆), in a periodic cell of 15.37 by 15.37 Å at 90° (2.36 nm²) that is 25 Å high.", "dft": "Plane-wave PAW DFT in our DFT code, with a cutoff of 510 eV (around which the plane waves fade out), the single k-point (0.25, 0.25), Gaussian smearing of 0.02 eV and a dipole correction. Structures were converged on r²SCAN+rVV10's own forces, to 0.03 eV/Å unless a doubt says otherwise, by our optimiser, in which a learned potential only chooses the next point. Each energy is then a single point with a search for lower electronic states, magnetic ones included. The values in HSE06-D3(BJ), rev-vdW-DF2 and RPBE are such single points on r²SCAN+rVV10's structures, and not those methods' own minima or saddles. RPBE has no dispersion term, so can put a state that dispersion binds, as it does a large adsorbed molecule, far too high.", "search": "Paths were searched with the potential PET-MAD (PET-MAD-S 1.6, learned from r²SCAN without spin), with D3(BJ) added. From 13 choices of reacting atoms it relaxed 98 poses with the bonds half made, tried to climb from 17 of them to saddles, and drove the bonds from 10 other starts, and found 11 paths, repeats included. The choices were of these sorts: the group's H moves to a surface Ge atom that is two bonds from its site, and its Ge atom bonds to a surface Ge atom that is bonded to its site; the group's H moves to a surface Ge atom that is two bonds from its site, and its Ge atom bonds to a surface Ge atom that is two bonds from its site; the group's H moves to a surface Ge atom that is two bonds from its site, and its Ge atom bonds to a surface Ge atom that is three or more bonds from its site; the group's H moves to a surface Ge atom that is three or more bonds from its site, and its Ge atom bonds to a surface Ge atom that is bonded to its site; the group's H moves to a surface Ge atom that is three or more bonds from its site, and its Ge atom bonds to a surface Ge atom that is two bonds from its site; the group's H moves to a surface Ge atom that is three or more bonds from its site, and its Ge atom bonds to a surface Ge atom that is three or more bonds from its site. 4 of the lowest paths were then tried in DFT. The record gives one that runs downhill from the gas if there is one, and otherwise the lowest, preferring those without side reactions. Each saddle has a negative curvature in DFT, and was followed down on both sides. A lower path, or another reaction altogether, may exist.", "zero_point_terms": "They are harmonic, from the vibrations of 13 atoms at and around the reacting bonds, with all the others held. Each is for r²SCAN+rVV10's own states, and needn't suit a method whose value is between others.", "warnings": "The optimiser's points go through the program's interface for dynamics, which can warn of a trajectory's energy whenever the search jumps to an unrelated structure. A real change of electronic state at a given structure shows against its single point, and is then listed as a doubt."}, "known_errors": ["This sort of step missed our check against measurements. Against a barrier that we estimated from the measured lifetime of SiH₃ on Si(001) and an assumed prefactor, with zero-point terms added and the lowest of our mechanisms, r²SCAN+rVV10 was 0.34 eV too low (36% of its size). On the same structures the error was 0.34 eV (37%) in HSE06-D3(BJ), 0.53 eV (56%) in rev-vdW-DF2, 0.40 eV (43%) in RPBE.", "In 94 random steps of this kind, a second search with two to four times the tries found a path more than 0.1 eV lower, or one with no barrier, in 6, where barriers averaged 1.0 eV. Six slower ones hadn't ended, and neither search can find a mechanism that wasn't among its routes.", "On our structures, mostly of non-metals, VASP's single points repeated 133 of r²SCAN+rVV10's barriers to 0.008 eV on average (1% of their mean size), and 159 reaction energies to 0.012 eV (1%). A finer k-mesh moved such values by under 0.01 eV on average (under 1%), and by 0.17 eV at most.", "Energies are electronic ones, extrapolated to no smearing, with no zero-point, thermal or entropy terms and no spin–orbit coupling. They hold for this slab and coverage, and the slab's size wasn't varied for this case."], "doubts": ["Some of these results are doubtful; see the notes after them."], "reacting_bonds": {"site_and_mechanism": "the group's H moves to a surface Ge atom that is three or more bonds from its site, and its Ge atom bonds to a surface Ge atom that is two bonds from its site", "bonds_to_form": ["H147–Ge10", "Ge146–Ge7"], "bonds_to_break": ["Ge146–H147"]}, "outcome": "One saddle was found on the path.", "values": [{"quantity": "barrier", "definition": "The energy of the saddle less that of the surface before the step.", "eV": {"r²SCAN+rVV10": 0.98, "HSE06-D3(BJ)": 0.95, "rev-vdW-DF2": 0.86, "RPBE": 1.14}, "agreement": "The slab's 3 methods with dispersion span 0.12 eV, or 12% of r²SCAN+rVV10's value.", "zero_point_term_to_add_eV": {"r²SCAN+rVV10": -0.07}}, {"quantity": "reverse barrier", "definition": "The energy of the saddle less that of the path's end.", "eV": {"r²SCAN+rVV10": 1.04, "HSE06-D3(BJ)": 0.92, "rev-vdW-DF2": 0.58, "RPBE": 0.73}, "agreement": "The slab's 3 methods with dispersion span 0.46 eV, or 44% of r²SCAN+rVV10's value.", "zero_point_term_to_add_eV": {"r²SCAN+rVV10": -0.07}}, {"quantity": "reaction energy", "definition": "The energy of the path's end less that of the surface before the step. It's negative where the step releases energy. The product is the minimum in which this path ends, relaxed again from a start with unpaired spins, and may not be the lowest.", "eV": {"r²SCAN+rVV10": -0.06, "HSE06-D3(BJ)": 0.03, "rev-vdW-DF2": 0.28, "RPBE": 0.41}, "agreement": "The slab's 3 methods with dispersion disagree on the sign, and span 0.34 eV. RPBE, without dispersion, has the opposite sign to r²SCAN+rVV10.", "zero_point_term_to_add_eV": {"r²SCAN+rVV10": 0.0}}, {"quantity": "reaction energy to the lowest product found", "definition": "The same equation's energy, to the lowest product of a separate search over sites and conformers, which was built by rule and relaxed by DFT. No path to that product was calculated. This case's series take this value. Its route or site, before it relaxed: the group's Ge atom bridges to a Ge atom of the next dimer along the row, and what it loses takes that dimer's other atom. In it Ge15 is bonded to Si27, Si31, Ge16 and Ge146; Ge16 is bonded to H147, Si28, Si32 and Ge15; Ge146 is bonded to H149, H148, Ge11 and Ge15; H147 is bonded to Ge16.", "eV": {"r²SCAN+rVV10": -0.5, "HSE06-D3(BJ)": -0.46, "rev-vdW-DF2": -0.33, "RPBE": -0.23}, "agreement": "The slab's 3 methods with dispersion agree on the sign, and span 0.17 eV, or 34% of r²SCAN+rVV10's value. RPBE, without dispersion, has the same sign as r²SCAN+rVV10."}], "rate_constants": {"about": "log₁₀ of rates in s⁻¹ over one saddle at one site, by harmonic transition-state theory. Each takes its method's energies, and r²SCAN+rVV10's quantum vibrations of the atoms that the zero-point terms cover, with those under 50 cm⁻¹ raised to that. The spread is that of the methods with dispersion. It isn't the whole error, since tunnelling, other paths, anharmonic motion and the other atoms' entropy are left out. None is given where a barrier is too low for the theory, or from a molecule that the method binds by under 3kT. They haven't been checked against measurements, and aren't rates of growth or etching.", "tables": [{"of": "From the surface before the step over the saddle.", "rates": [{"celsius": 400, "log10_per_second": {"r²SCAN+rVV10": 5.1, "HSE06-D3(BJ)": 5.3, "rev-vdW-DF2": 6.0, "RPBE": 3.9}, "spread_in_decades": 0.9}, {"celsius": 600, "log10_per_second": {"r²SCAN+rVV10": 6.7, "HSE06-D3(BJ)": 6.9, "rev-vdW-DF2": 7.4, "RPBE": 5.8}, "spread_in_decades": 0.7}, {"celsius": 800, "log10_per_second": {"r²SCAN+rVV10": 7.7, "HSE06-D3(BJ)": 7.8, "rev-vdW-DF2": 8.3, "RPBE": 6.9}, "spread_in_decades": 0.6}, {"celsius": 1000, "log10_per_second": {"r²SCAN+rVV10": 8.4, "HSE06-D3(BJ)": 8.5, "rev-vdW-DF2": 8.9, "RPBE": 7.8}, "spread_in_decades": 0.5}]}, {"of": "Backwards from the path's end over the saddle.", "rates": [{"celsius": 400, "log10_per_second": {"r²SCAN+rVV10": 5.7, "HSE06-D3(BJ)": 6.7, "rev-vdW-DF2": 9.2, "RPBE": 8.1}, "spread_in_decades": 3.5}, {"celsius": 600, "log10_per_second": {"r²SCAN+rVV10": 7.4, "HSE06-D3(BJ)": 8.2, "rev-vdW-DF2": 10.1, "RPBE": 9.3}, "spread_in_decades": 2.7}, {"celsius": 800, "log10_per_second": {"r²SCAN+rVV10": 8.5, "HSE06-D3(BJ)": 9.1, "rev-vdW-DF2": 10.7, "RPBE": 10.0}, "spread_in_decades": 2.2}, {"celsius": 1000, "log10_per_second": {"r²SCAN+rVV10": 9.3, "HSE06-D3(BJ)": 9.8, "rev-vdW-DF2": 11.1, "RPBE": 10.5}, "spread_in_decades": 1.8}]}]}, "states": {"about": "All of these are r²SCAN+rVV10's, unless a key names another method. An atom's number is its place in the cell, and a bonded neighbour is any atom within about 1.3 times the sum of the covalent radii, which at a saddle can be a mere contact. Energies count from the surface before the step, with any arriving gas far away. An imaginary wavenumber is from DFT's curvature along a direction that the optimiser's model gave, so its size is a lower limit. Stiff vibrations are the harmonic ones above 1300 cm⁻¹, of the atoms around the reacting bonds alone. Bader's charges are left out where their basins were doubtful, and on a slab with covalent bonds between like atoms, where their signs can mislead. Löwdin's are on another scale, and are too positive by the electrons that their orbitals miss, as their mean shows. Atoms' moments are Hirshfeld's. A slab's gap and edges are those of the whole thin slab at its k-points, surface states and underside included, so they aren't the material's own. Those points omit Γ, so they can overstate even the slab's gap, and serve only to compare states. The dipole is the whole cell's, and is positive where its positive end is on top.", "in_order": [{"state": "the surface before the step", "is": "a minimum", "energy_eV": 0.0, "lengths_Å": {"H147–Ge10": 3.6, "Ge146–Ge7": 4.85, "Ge146–H147": 1.53}, "stiff_vibrations_per_cm": [2096, 2129, 2141], "bonded_neighbours_Å": {"Ge7": "Si19 2.36, Si23 2.37, Ge8 2.50", "Ge10": "Si22 2.37, Si26 2.37, Ge9 2.51", "Ge146": "H149 1.53, H148 1.53, H147 1.53, Ge11 2.41", "H147": "Ge146 1.53"}, "loewdin_charges_e": {"Ge7": 0.18, "Ge10": 0.18, "Ge146": 0.3, "H147": -0.05, "mean of all atoms": 0.04}, "gap_eV": {"r²SCAN+rVV10": 0.91, "HSE06-D3(BJ)": 1.32}, "band_edges_from_the_vacuum_eV": {"r²SCAN+rVV10": {"highest_filled": -5.3, "lowest_empty": -4.4}, "HSE06-D3(BJ)": {"highest_filled": -5.47, "lowest_empty": -4.15}}, "dipole_e_Å": -0.01}, {"state": "the path's start", "is": "a minimum", "energy_eV": 0.0, "lengths_Å": {"H147–Ge10": 3.75, "Ge146–Ge7": 4.34, "Ge146–H147": 1.53}}, {"state": "the saddle", "is": "a saddle", "energy_eV": 0.98, "lengths_Å": {"H147–Ge10": 1.64, "Ge146–Ge7": 3.27, "Ge146–H147": 2.34}, "angles_deg": {"Ge146–H147–Ge10": 133, "H147–Ge146–Ge7": 139}, "imaginary_wavenumber_per_cm": 235, "stiff_vibrations_per_cm": [1487, 2045, 2092], "bonded_neighbours_Å": {"Ge7": "Si23 2.44, Si19 2.46, Ge8 2.51", "Ge10": "H147 1.64, Si22 2.38, Si26 2.38, Ge9 2.67", "Ge146": "H148 1.53, H149 1.54, Ge11 2.48", "H147": "Ge10 1.64"}, "loewdin_charges_e": {"Ge7": -0.17, "Ge10": 0.06, "Ge146": 0.41, "H147": -0.07, "mean of all atoms": 0.04}, "gap_eV": {"r²SCAN+rVV10": 0.75, "HSE06-D3(BJ)": 1.11}, "dipole_e_Å": 0.14}, {"state": "the path's end", "is": "a minimum", "energy_eV": -0.06, "lengths_Å": {"H147–Ge10": 1.54, "Ge146–Ge7": 2.51, "Ge146–H147": 4.24}, "stiff_vibrations_per_cm": [2047, 2055, 2080], "bonded_neighbours_Å": {"Ge7": "Si23 2.39, Si19 2.43, Ge146 2.51, Ge8 2.51", "Ge10": "H147 1.54, Si26 2.39, Si22 2.39, Ge9 2.51", "Ge146": "H149 1.54, H148 1.54, Ge7 2.51, Ge11 2.51", "H147": "Ge10 1.54"}, "loewdin_charges_e": {"Ge7": -0.04, "Ge10": 0.06, "Ge146": 0.26, "H147": -0.01, "mean of all atoms": 0.04}, "moments_muB": {"cell": 0.0, "Ge8": 0.54, "Ge9": -0.52}, "gap_eV": {"r²SCAN+rVV10": 0.61, "HSE06-D3(BJ)": 0.96}, "dipole_e_Å": 0.06}]}, "structures": {"about": "Positions in Å of the reacting groups and the atoms that hold them, with the vacuum along +z. The slab is periodic in its plane, so two bonded atoms may be printed a cell apart. The minima and saddles are r²SCAN+rVV10's.", "the path's start": "Ge7 8.16 3.86 15.40; Ge8 10.53 3.80 14.63; Ge9 0.54 7.69 15.41; Ge10 2.93 7.69 14.60; Ge11 8.26 7.69 15.00; Si19 7.75 2.05 13.80; Si22 3.78 5.63 13.79; Si23 7.78 5.68 13.78; Si26 3.78 9.74 13.79; Ge146 7.29 7.70 17.21; H147 5.77 7.79 17.05; H148 7.62 6.42 17.97; H149 7.76 8.91 18.01", "the saddle": "Ge7 8.15 4.00 15.30; Ge8 10.56 3.81 14.63; Ge9 0.73 7.67 15.52; Ge10 3.34 7.68 14.96; Ge11 8.13 7.63 14.82; Si19 7.70 2.07 13.84; Si22 3.77 5.67 13.75; Si23 7.80 5.66 13.54; Si26 3.77 9.70 13.78; Ge146 6.53 6.62 16.41; H147 4.42 7.63 16.19; H148 5.62 5.52 15.84; H149 6.42 6.67 17.94", "the path's end": "Ge7 8.38 4.06 15.04; Ge8 10.88 3.85 15.00; Ge9 0.80 7.68 15.02; Ge10 3.31 7.69 14.98; Ge11 8.31 7.53 15.01; Si19 7.72 2.03 13.88; Si22 3.79 5.67 13.80; Si23 7.85 5.78 13.47; Si26 3.75 9.71 13.80; Ge146 7.57 5.79 16.67; H147 3.79 7.69 16.44; H148 6.03 5.76 16.70; H149 8.10 5.79 18.11"}, "notes_on_the_results": {"doubts": ["A further relaxation, which began with an unpaired electron on each lone dangling bond, lowered the path's end by 0.06 eV in r²SCAN+rVV10, and the values use that form. The way to it wasn't calculated, and any other state with two such bonds may be too high by about as much."]}, "run_times": ["relaxations with the learned potential PET-MAD and D3(BJ) (149 atoms): 52 s on 8 vCPUs (AMD EPYC).", "r²SCAN+rVV10 relaxation in our DFT code, with the learned potential PET-MAD choosing the steps, 12 runs (149 to 151 atoms): 49 to 524 s each on 16 vCPUs (AMD EPYC, Intel Xeon).", "r²SCAN+rVV10 single point in our DFT code, with a search for lower electronic states, 15 runs (149 atoms): 87 to 578 s each on 16 vCPUs (AMD EPYC, Intel Xeon).", "search for the step's paths with the learned potential PET-MAD and D3(BJ) (149 atoms): 3,145 s on 16 vCPUs (Intel Xeon).", "r²SCAN+rVV10 search for saddles and their ends in our DFT code, with the learned potential PET-MAD choosing the steps, 2 runs (149 atoms): 1,058 to 1,273 s each on 16 vCPUs (AMD EPYC).", "rev-vdW-DF2 single point in our DFT code, with a search for lower electronic states, 2 runs (149 atoms): 64 to 147 s each on 16 vCPUs (AMD EPYC, Intel Xeon).", "RPBE single point in our DFT code, with a search for lower electronic states, 2 runs (149 atoms): 80 to 81 s each on 16 vCPUs (AMD EPYC, Intel Xeon).", "HSE06-D3(BJ) single point in our DFT code, with a search for lower electronic states (149 atoms): 23 s on one H200.", "rev-vdW-DF2 single points on 2 structures in our DFT code, with a search for lower electronic states, 2 runs (149 atoms): 429 to 507 s each on 16 vCPUs (Intel Xeon).", "RPBE single points on 2 structures in our DFT code, with a search for lower electronic states, 2 runs (149 atoms): 447 to 620 s each on 16 vCPUs (Intel Xeon).", "HSE06-D3(BJ) single points on 2 structures in our DFT code, with a search for lower electronic states (149 atoms): 2,179 s on 16 vCPUs (AMD EPYC).", "r²SCAN+rVV10 force constants by finite differences in our DFT code, 5 runs (149 atoms): 919 to 6,370 s each on 16 vCPUs (AMD EPYC, Intel Xeon).", "HSE06-D3(BJ) single points on 2 structures in our DFT code, with a search for lower electronic states (149 atoms): 48 s on one H100.", "search for the lowest product with the learned potential PET-MAD and D3(BJ) (149 atoms): 721 s on 16 vCPUs (AMD EPYC).", "HSE06-D3(BJ) single point in our DFT code, with a search for lower electronic states (149 atoms): 2,045 s on 16 vCPUs (Intel Xeon)."]}